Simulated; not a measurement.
{"formula": "ThPaNi2As2", "space_group": "P-3m1", "property": "orbital make-up of the electronic states", "method": {"name": "r²SCAN, with Löwdin's projections of the states", "program": "our DFT code", "known_error": "In our tests on 61 crystals, our DFT code and VASP agreed within 0.05 eV on a centre and 1 point on a share nine times in ten, but another choice of orbitals often changes a share by 10 to 60% of itself, and typically moves a centre by 0.1 eV, or by 0.3 for an early metal's d and 0.7 for a metal's p."}, "notes": ["Our DFT code projects the states on free atoms' orbitals, made orthogonal by Löwdin's method, and our own script averages over energy, so counts and shares are approximate.", "A shell's centre is the mean energy of the middle 80% of its filled states, over all its element's atoms, and its marks are the means around their 10% and 90% points. Its count includes its share of the bonds, so a formally empty shell has one too.", "Energies are from the Fermi level, and states are counted down to −12 eV, or −17 for Th 6d, Pa 6d, As 4s and As 4p. A shell may have gaps between its marks, so its centre is a mean and needn't be a level. Weight in a distant band can pull a mark far out, and the centre too.", "In reality the 5f states of Pa are much changed by spin–orbit coupling and by correlation, which are left out, so their figures are only a rough guide.", "Densities of states are of both spins, and are converged to about 5%, except beside narrow peaks and in dips. Those at the Fermi level are averaged over about 0.1 eV, so beside a steep edge they take in its tail.", "The rest of the states lies in shells that aren't named, such as most elements' outer s, or in no orbital, as between the atoms. Most metals' empty p shells aren't projected on, so their neighbours' counts and shares take in part of that weight.", "The d shells of Th and Pa are wide enough to take in part of the neighbours' states, so their weight in the filled states and at the Fermi level can be too high.", "The f shell of Th is empty in the free atom, so its count is mixed in from other states, and its weight in the filled states and at the Fermi level depends much on the projection.", "These states are calculated without spin–orbit coupling, which would split Th 5f and Th 6d.", "The remaining notes are on the crystal's structure and ground state.", "Few compounds of Pa have been made, so a missing competing phase is likelier than usual.", "DFT can miss strong correlation in the 5f bands of protactinium, so the real states at the Fermi level may be quite different."], "values": {"filled_shells": {"Th 6d": {"electrons_per_atom": 2.9, "centre_eV": -2.75, "lower_mark_eV": null, "upper_mark_eV": -0.3}, "Th 5f": {"electrons_per_atom": 0.5, "centre_eV": -2.13, "lower_mark_eV": -5.4, "upper_mark_eV": -0.3}, "Pa 6d": {"electrons_per_atom": 3.4, "centre_eV": -2.93, "lower_mark_eV": null, "upper_mark_eV": -0.4}, "Pa 5f": {"electrons_per_atom": 1.6, "centre_eV": -1.43, "lower_mark_eV": -4.0, "upper_mark_eV": -0.1}, "Ni 3d": {"electrons_per_atom": 8.8, "centre_eV": -2.43, "lower_mark_eV": -4.1, "upper_mark_eV": -1.3}, "As 4s": {"electrons_per_atom": 1.4, "centre_eV": -11.87, "lower_mark_eV": -12.3, "upper_mark_eV": -9.6}, "As 4p": {"electrons_per_atom": 3.6, "centre_eV": -4.08, "lower_mark_eV": -5.8, "upper_mark_eV": -1.4}}, "states_at_the_fermi_level_per_eV_per_atom": 0.73, "mean_states_per_eV_per_atom_in_ranges_from_the_fermi_level": {"−1.5 to 0 eV": 0.74, "−0.3 to 0 eV": 0.67, "0 to 0.3 eV": 0.62, "0 to 1.5 eV": 1.71}, "shares_at_the_fermi_level_percent": {"Pa 5f": 31, "Ni 3d": 20, "Th 6d": 18, "Pa 6d": 17, "Th 5f": 5, "As 4p": 4, "the rest": 6}, "states_at_the_fermi_level_per_eV_per_atom_of_its_element": {"Th 6d": 0.8, "Th 5f": 0.2, "Pa 6d": 0.72, "Pa 5f": 1.35, "Ni 3d": 0.45, "As 4s": 0.005, "As 4p": 0.078}}, "structure": {"cell": {"a": 4.013, "c": 8.104}, "sites": [["Th", "1a", 0, 0, 0], ["Pa", "1b", 0, 0, 0.5], ["Ni", "2d", "1/3", "2/3", 0.286], ["As", "2d", "1/3", "2/3", 0.7507]], "relaxed_in": "r²SCAN", "starting_structure": "a calculated one from the Alexandria database"}, "ground_state": {"method": "r²SCAN", "program": "our DFT code", "energy_above_hull_meV_per_atom": 0, "magnetic_order": "none"}, "notes_on_the_results": {"notes": ["Part of Th 6d lies far down, among the s bands, which pull its lower mark down to −8.3 eV, so that isn't given as a value.", "Part of Pa 6d lies far down, among the s bands, which pull its lower mark down to −8.5 eV, so that isn't given as a value.", "Within 1.5 eV of the Fermi level the density of states, per eV and atom and averaged over about 0.1 eV, is highest (3.90) at +0.95 eV. It stays above half of that from +0.78 to +1.33 eV. Within 1.5 eV of the Fermi level it is lowest (0.37) at −0.80 eV."]}, "run_times": {"this_property": ["Our DFT code, r²SCAN single point with density of states (6 atoms, 500 k-points, 2,888-point k-mesh for the density of states): 26 s on 16 vCPUs (Intel Xeon)."]}}